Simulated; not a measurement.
{"formula": "Y3Co7Al2", "space_group": "R-3m", "property": "orbital make-up of the electronic states", "method": {"name": "r²SCAN, with Löwdin's projections of the states", "program": "our DFT code", "known_error": "In our tests on 61 crystals, our DFT code and VASP agreed within 0.05 eV on a centre and 1 point on a share nine times in ten, but another choice of orbitals often changes a share by 10 to 60% of itself, and typically moves a centre by 0.1 eV, or by 0.3 for an early metal's d and 0.7 for a metal's p."}, "notes": ["Our DFT code projects the states on free atoms' orbitals, made orthogonal by Löwdin's method, and our own script averages over energy, so counts and shares are approximate.", "A shell's centre is the mean energy of the middle 80% of its filled states, over all its element's atoms, and its marks are the means around their 10% and 90% points. Its count includes its share of the bonds, so a formally empty shell has one too.", "Energies are from the Fermi level, and states are counted down to −12 eV, or −17 for Y 4d and Al 3p. A shell may have gaps between its marks, so its centre is a mean and needn't be a level. Weight in a distant band can pull a mark far out, and the centre too.", "Densities of states are of both spins, and are converged to about 5%, except beside narrow peaks and in dips. Those at the Fermi level are averaged over about 0.1 eV, so beside a steep edge they take in its tail.", "The rest of the states lies in shells that aren't named, such as most elements' outer s, or in no orbital, as between the atoms. Most metals' empty p shells aren't projected on, so their neighbours' counts and shares take in part of that weight.", "The d shell of Y is wide enough to take in part of the neighbours' states, so its weight in the filled states and at the Fermi level can be too high.", "The remaining notes are on the crystal's structure and ground state.", "r²SCAN puts the magnetic metals Cr, Fe and Co too low in energy beside many of their compounds, so one that has been made can seem unstable, most of all where that element is among its competing phases.", "r²SCAN can give a metal moments that are too large, or that the real one lacks, and can choose the wrong order."], "structure": {"cell": {"a": 5.171, "c": 23.564}, "sites": [["Y", "3a", 0, 0, 0], ["Y", "6c", 0, 0, 0.1404], ["Co", "3b", 0, 0, 0.5], ["Co", "18h", 0.1641, 0.8359, 0.4167], ["Al", "6c", 0, 0, 0.3314]], "relaxed_in": "r²SCAN", "starting_structure": "a calculated one from the Alexandria database"}, "values": {"filled_shells": {"Y 4d": {"electrons_per_atom": 2.3, "centre_eV": -2.31, "lower_mark_eV": -4.9, "upper_mark_eV": -0.6}, "Co 3d": {"electrons_per_atom": 7.8, "centre_eV": -2.23, "lower_mark_eV": -3.8, "upper_mark_eV": -0.7}, "Al 3p": {"electrons_per_atom": 2.4, "centre_eV": -3.34, "lower_mark_eV": -6.4, "upper_mark_eV": -0.8}}, "states_at_the_fermi_level_per_eV_per_atom": 0.62, "mean_states_per_eV_per_atom_in_ranges_from_the_fermi_level": {"−1.5 to 0 eV": 1.05, "−0.3 to 0 eV": 0.76, "0 to 0.3 eV": 0.54, "0 to 1.5 eV": 0.83}, "shares_at_the_fermi_level_percent": {"Co 3d": 65, "Y 4d": 17, "Al 3p": 6, "the rest": 12}, "states_at_the_fermi_level_per_eV_per_atom_of_its_element": {"Y 4d": 0.43, "Co 3d": 0.69, "Al 3p": 0.23}}, "ground_state": {"method": "r²SCAN", "program": "our DFT code", "energy_above_hull_meV_per_atom": 37, "magnetic_order": "antiferromagnetic"}, "notes_on_the_results": {"notes": ["Within 1.5 eV of the Fermi level the density of states, per eV and atom and averaged over about 0.1 eV, is highest (1.78) at the lower end of that range. Within 1.5 eV of the Fermi level it is lowest (0.51) at +0.20 eV."]}, "run_times": {"this_property": ["Our DFT code, r²SCAN single point with density of states (24 atoms, 8×8×8 k-mesh, 15×15×15 k-mesh for the density of states, spin-polarised): 3.8 min on 16 vCPUs (AMD EPYC)."]}}